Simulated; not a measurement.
{"subject": "Diffusion of one F adatom on bare GaAs(110)", "series": ["Adatoms on bare GaAs(110), in which the adatom changes", "F adatoms on bare faces of compounds and semiconductors, in which the substrate changes"], "substrate": "The cell has Ga₃₀As₃₀ and one adatom, in 11.98 × 11.30 Å at 90°, and is 24.0 Å high. The slab was cut from the bulk crystal, with 5 atomic layers and a bare, relaxed back. The lowest 2 are held. Its lattice constants are r²SCAN+rVV10's. The clean slab was relaxed in each semilocal method, also from one random shake, which found nothing lower by over 0.02 eV.", "method": {"r²SCAN+rVV10": "Plane-wave PAW in the DFT code, with a cutoff of 570 eV (the middle of a smooth one), 2 × 2 k-points shifted off Γ, Gaussian smearing of 0.01 eV extrapolated to zero, and a dipole correction. Spin is collinear, with a free moment. Each site and saddle is converged to 0.03 eV/Å on DFT's own forces, and each saddle's DFT curvature along its path is negative or nearly zero, unless a doubt says otherwise. Forces had an SCF tolerance of 1e-6 eV an atom, which is looser than the default. Each energy had the default, and the program's search for lower electronic states.", "rev-vdW-DF2": "Converged in the same way in the same cell, with a cutoff of 510 eV. r²SCAN+rVV10's points didn't give its barriers, so it had a search of its own, from those paths.", "PBEsol": "Converged in the same way in the same cell, with a cutoff of 510 eV. Its points began at r²SCAN+rVV10's, and it had no search of its own for other sites or paths.", "HSE06+D3(BJ)": "Single points on r²SCAN+rVV10's structures, at 510 eV, with the search for lower electronic states. D3 has its published weights, under which its coefficients can jump along a path, so the barriers are HSE06's without it. Only each route's highest saddle was repeated.", "search": "The learned potential PET-MAD-S v1.6.0 and then PET-OMAD-S v1.0.0, corrected to this case's 173 r²SCAN+rVV10 points, proposed the structures. From 16 unlike places it found 4 sites and traced 19 paths between sites. Exchange with the surface's atoms isn't covered. Every energy here is DFT's, but which sites a saddle joins, and the stability of each point in other directions, rest on that corrected potential. One more round let routes stop at minima beneath the surface that lie above the lowest site, and gave no clearly lower route on the corrected potential.", "left_out": "The energies have no zero-point or thermal part, and no spin–orbit coupling. The cell is neutral, and the surface has no defects but those named."}, "known_errors": ["Against 87 measured barriers on flat faces, mostly of metals, r²SCAN+rVV10's median error is 26% (0.08 eV), more often too high than too low, which misses our mark of 20%. Between cases that share an adatom or a substrate and differ by over 0.1 eV, it has the right order in 169 of 186 pairs, with a mean error of 47% of the mean difference. The measurements have errors too, and those of different laboratories sometimes differ severalfold. Only 9 of them aren't on metals (Ge(001), Si(001), TiO2(110), graphene), and there the median error is 31% (0.09 eV), or 26% in PBEsol.", "Against 26 measured adsorption energies of metal atoms, nearly all on metals, r²SCAN+rVV10's median error is 26% (0.53 eV; always guessing the measured median gives 15%), and it binds too strongly in 21. That misses our mark of 10%.", "A harder search from other starts, begun on another potential, was made for 19 random cases of this sort (4 slower ones, on the less symmetric faces above all, had not ended, and may do worse). It changed 1 of 18 barriers by over 0.03 eV (+0.12 eV), and 3 more had a value in only one of the searches. Rearranged structures are only met by chance, and it met one over 0.1 eV below the usual search's lowest in 4 of those cases. In one its lowest site was 0.1 eV (3%) lower.", "Thicker or wider slabs of this sort weren't tried with an adatom."], "meanings": "An adsorption energy is from the clean slab and the free atom, and is negative where the atom binds. A barrier for hopping is the highest saddle on the lowest route that was found from the adatom's lowest site to a copy of it, less that site's energy. A structure counts as rearranged, and not as a site, if an atom of the slab has left its place, or if the adatom lies over 2 Å below where it would touch the slab from above (by covalent radii).", "doubts": ["Some of these results are doubtful; see the notes after them."], "energies_eV": {"barrier for hopping, in the easiest direction": {"r²SCAN+rVV10": 0.887, "rev-vdW-DF2": 0.663, "PBEsol": 0.681, "HSE06": 1.055}, "barrier for hopping, in any other direction": {"r²SCAN+rVV10": 1.618, "rev-vdW-DF2": 1.363, "PBEsol": 1.305, "HSE06": 1.574}, "adsorption energy": {"r²SCAN+rVV10": -3.778, "rev-vdW-DF2": -3.923, "PBEsol": -3.98, "HSE06+D3(BJ)": -3.533}}, "agreement_between_methods": ["The barrier for hopping spans 0.392 eV among these 4 methods, or 48% of their mean size.", "The adsorption energy spans 0.447 eV among these 4 methods, or 12% of their mean size.", "They agree on the sign of each energy that more than one of them gives."], "rates_per_second": {"about": "At 25, 100, 250 and 400 °C, for crossing one copy of that saddle from the site that its barrier counts from, by transition-state theory with no tunnelling or recrossing. Every method takes r²SCAN+rVV10's prefactors, which treat the adatom alone, on a held slab, as a quantum harmonic oscillator. The prefactors haven't been checked against measurements, and an error of 0.1 eV in a barrier changes a rate 49-fold at 25 °C and 5.6-fold at 400 °C.", "hopping, in the easiest direction": {"prefactor": "1.1e13, 1.1e13, 9.9e12, 9.6e12 (assumed to be that for hopping in any other direction, so these rates may be tenfold off or more)", "r²SCAN+rVV10": "1.1e-2, 1.1e1, 2.8e4, 2.2e6", "rev-vdW-DF2": "7.0e1, 1.2e4, 4.1e6, 1.0e8", "PBEsol": "3.5e1, 6.7e3, 2.7e6, 7.7e7", "HSE06": "1.6e-5, 5.9e-2, 6.8e2, 1.2e5", "fastest_over_slowest": "4.2e6, 2.0e5, 6.0e3, 8.6e2"}, "hopping, in any other direction": {"prefactor": "1.1e13, 1.1e13, 9.9e12, 9.6e12 (from vibrations of 3.0, 3.4 and 16.7 THz at the site, and 1.8 and 10.3 THz across the saddle)", "r²SCAN+rVV10": "5.0e-15, 1.5e-9, 2.6e-3, 7.4e0", "rev-vdW-DF2": "1.0e-10, 4.1e-6, 7.3e-1, 6.0e2", "PBEsol": "9.8e-10, 2.5e-5, 2.7e0, 1.6e3", "HSE06": "2.8e-14, 5.8e-9, 6.8e-3, 1.6e1", "fastest_over_slowest": "2.0e5, 1.7e4, 1.0e3, 2.2e2"}}, "routes_in_r²SCAN+rVV10": {"barrier for hopping, in the easiest direction": "The route runs along the [1-10] chains. On the corrected potential the route has 2 moves, of 0.2 and 3.8 Å, and advances by (-4.0, 0.0) Å. A move of under 0.3 Å is the surface's own rearrangement, such as a dimer's flip. At its highest saddle it is mostly the surface's atoms that move.", "barrier for hopping, in any other direction": "The route runs across the [1-10] chains. On the corrected potential the route has 2 moves, of 3.9 and 2.8 Å, and advances by (0.0, 5.7) Å."}, "sites_and_saddles_in_r²SCAN+rVV10": {"lowest site": {"nearest_neighbours_A": "1 Ga at 1.77", "height_over_the_clean_slab's_outermost_atom_A": 1.11, "most_displaced_atom_of_the_slab": "Ga, by 0.61 Å", "adatom's_Bader_charge_e": -0.75, "adatom's_Hirshfeld_moment_muB": 0.0, "cell's_moment_muB": 1.0, "highest_filled_and_lowest_empty_level_at_the_sampled_k_points_from_the_vacuum_eV": {"r²SCAN+rVV10": [-5.81, -5.22], "HSE06+D3(BJ)": [-5.96, -5.01]}, "atoms_around_the_adatom_A": "F 0.00 0.00 0.00; Ga 0.14 1.13 -1.36; As -0.13 -0.30 -3.35; As -2.06 2.38 -1.44; As 1.92 2.73 -1.07; As 1.88 -2.95 -1.10; As -2.12 -2.95 -1.09; Ga 1.85 -1.76 -3.26"}, "saddle of the hop in the easiest direction": {"energy_over_the_lowest_site_eV": 0.887, "nearest_neighbours_A": "1 Ga at 2.07, 1 Ga at 2.08", "height_over_the_clean_slab's_outermost_atom_A": 0.37, "most_displaced_atom_of_the_slab": "Ga, by 0.51 Å", "adatom's_Bader_charge_e": -0.79, "adatom's_Hirshfeld_moment_muB": 0.0, "cell's_moment_muB": 1.0, "highest_filled_and_lowest_empty_level_at_the_sampled_k_points_from_the_vacuum_eV": {"r²SCAN+rVV10": [-5.51, -5.37], "HSE06+D3(BJ)": [-5.55, -5.32]}, "adatom's_rough_share_of_the_motion_along_the_path": 0.16, "atoms_around_the_adatom_A": "F 0.00 0.00 0.00; Ga 1.55 1.10 -0.83; Ga -1.56 1.10 -0.83; As 0.00 2.88 -0.42; Ga 0.00 -2.05 -2.53; As 0.00 -3.25 -0.37; As 1.95 -0.56 -2.59; As -1.96 -0.56 -2.59"}, "saddle of the hop in another direction": {"energy_over_the_lowest_site_eV": 1.618, "nearest_neighbours_A": "1 As at 1.97", "height_over_the_clean_slab's_outermost_atom_A": 1.55, "most_displaced_atom_of_the_slab": "As, by 0.20 Å", "adatom's_Bader_charge_e": -0.69, "adatom's_Hirshfeld_moment_muB": 0.18, "cell's_moment_muB": 1.0, "highest_filled_and_lowest_empty_level_at_the_sampled_k_points_from_the_vacuum_eV": {"r²SCAN+rVV10": [-5.52, -4.71], "HSE06+D3(BJ)": [-5.7, -4.47]}, "adatom's_rough_share_of_the_motion_along_the_path": 0.74, "atoms_around_the_adatom_A": "F 0.00 0.00 0.00; As -0.84 0.59 -1.68; Ga 1.21 -0.53 -2.19; As 3.15 0.74 -1.53; Ga -2.93 -0.50 -2.21; Ga -0.90 2.03 -3.75"}, "other site 1": {"energy_over_the_lowest_site_eV": 1.096, "nearest_neighbours_A": "1 As at 1.77", "height_over_the_clean_slab's_outermost_atom_A": 0.95, "most_displaced_atom_of_the_slab": "Ga, by 0.80 Å", "adatom's_Bader_charge_e": -0.69, "adatom's_Hirshfeld_moment_muB": 0.0, "cell's_moment_muB": 1.0, "highest_filled_and_lowest_empty_level_at_the_sampled_k_points_from_the_vacuum_eV": {"r²SCAN+rVV10": [-4.87, -4.03]}, "atoms_around_the_adatom_A": "F 0.00 0.00 0.00; As -0.18 -1.14 -1.34; Ga -0.12 0.45 -3.24; Ga 2.06 -2.07 -1.64; Ga -2.37 -2.46 -1.04; As 3.90 -0.77 -0.90; As 1.90 1.83 -3.17"}}, "in_the_other_searches": {"rev-vdW-DF2": {"lowest site": {"nearest_neighbours_A": "1 Ga at 1.81", "size_of_the_adatom's_moment_muB": 0.01}, "saddle of the easiest hop": {"nearest_neighbours_A": "1 Ga at 2.12, 1 Ga at 2.13", "size_of_the_adatom's_moment_muB": 0.0}}}, "clean_surface": {"band_edges_on_a_Γ_centred_2x2_mesh_from_the_vacuum_eV": {"r²SCAN+rVV10": [-5.17, -4.16], "HSE06+D3(BJ)": [-5.33, -4.0]}, "the_same_at_the_k_points_of_the_adatom's_runs,_which_can_miss_the_edges": {"r²SCAN+rVV10": [-5.54, -3.85], "HSE06+D3(BJ)": [-5.7, -3.67]}}, "free_atom": {"moment_muB": {"r²SCAN+rVV10": 1.0, "rev-vdW-DF2": 1.0, "PBEsol": 1.0, "HSE06+D3(BJ)": 1.0}}, "notes_on_the_results": {"doubts": ["The separate search in rev-vdW-DF2 gave a lower barrier for hopping in any other direction. Its saddle isn't quite r²SCAN+rVV10's, so the difference may be a missed path's, and not the functional's.", "For the saddle of the hop in the easiest direction, the program warned in HSE06+D3(BJ) that the gap may close between the k-points."]}, "run_times": ["r²SCAN+rVV10 relaxation of a clean slab (60 atoms): 88 s on 16 vCPUs (AMD EPYC).", "search for sites and paths on the learned potential PET-MAD-S v1.6.0 (61 atoms): 85 s on 8 vCPUs (Intel Xeon).", "r²SCAN+rVV10 single points that steer the search in the DFT code, 22 runs (61 atoms): 12 to 25 s each on one H100.", "search for sites and paths on the learned potential PET-OMAD-S v1.0.0, corrected to the DFT points so far, 20 runs (61 atoms): 95 to 1,036 s each on 8 vCPUs (AMD EPYC, Intel Xeon).", "r²SCAN+rVV10 points that settle a minimum, and its search for lower states, in the DFT code, 4 runs (61 atoms): 38 to 73 s each on one H100.", "r²SCAN+rVV10 points that settle a saddle, and its search for lower states, in the DFT code, 14 runs (61 atoms): 29 to 154 s each on one H100.", "search for sites and paths on the learned potential PET-OMAD-S v1.0.0, corrected to the DFT points so far, 6 runs (61 atoms): 347 to 907 s each on 16 vCPUs (AMD EPYC, Intel Xeon).", "r²SCAN+rVV10 single point of a clean slab, with the search for lower states, in the DFT code (60 atoms): 242 s on 16 vCPUs (Intel Xeon).", "r²SCAN+rVV10 states of a free atom in the DFT code (1 atoms): 36 s on 8 vCPUs (AMD EPYC).", "r²SCAN+rVV10 single point of a clean slab, for its band edges, in the DFT code (60 atoms): 7 s on one H200.", "r²SCAN+rVV10 single points for the adatom's vibrations in the DFT code, 2 runs (61 atoms): 26 to 28 s each on one H100.", "rev-vdW-DF2 relaxation of a clean slab, 2 runs (60 atoms): 38 to 86 s each on 16 vCPUs (AMD EPYC, Intel Xeon).", "rev-vdW-DF2 single point of a clean slab, with the search for lower states, in the DFT code (60 atoms): 12 s on one H100.", "rev-vdW-DF2 states of a free atom in the DFT code (1 atoms): 24 s on 8 vCPUs (AMD EPYC).", "rev-vdW-DF2 points that settle a minimum, and its search for lower states, in the DFT code, 4 runs (61 atoms): 59 to 87 s each on one H100.", "rev-vdW-DF2 points that settle a saddle, and its search for lower states, in the DFT code, 17 runs (61 atoms): 28 to 219 s each on one H100.", "rev-vdW-DF2 single points that steer the search in the DFT code, 18 runs (61 atoms): 9 to 28 s each on one H100.", "PBEsol relaxation of a clean slab, 2 runs (60 atoms): 19 to 67 s each on 16 vCPUs (AMD EPYC, Intel Xeon).", "PBEsol single point of a clean slab, with the search for lower states, in the DFT code (60 atoms): 12 s on one H100.", "PBEsol states of a free atom in the DFT code (1 atoms): 11 s on 8 vCPUs (AMD EPYC).", "PBEsol points that settle a minimum, and its search for lower states, in the DFT code (61 atoms): 40 s on one H100.", "PBEsol points that settle a saddle, and its search for lower states, in the DFT code, 2 runs (61 atoms): 70 to 78 s each on one H100.", "HSE06+D3(BJ) single point of a clean slab, with the search for lower states, in the DFT code (60 atoms): 44 s on one H100.", "HSE06+D3(BJ) states of a free atom in the DFT code (1 atoms): 23 s on 8 vCPUs (AMD EPYC).", "HSE06+D3(BJ) single point of a clean slab, for its band edges, in the DFT code (60 atoms): 12 s on one H200.", "HSE06+D3(BJ) single points, with the search for lower states, in the DFT code (61 atoms): 165 s on one H100."]}